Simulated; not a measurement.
{"step": "CH3OH* → CH3O* + H*", "covered_by": "CH2CHCH2*, 3 in the cell, or 2.9 a nm²", "face": "Ir(111)", "about": "Part of a network of reactions for the thermal atomic layer deposition of Ir on itself. The slab was cut from the crystal at rev-vdW-DF2's lattice (a = 3.859 Å), and is 11.1 Å thick, with its lowest 67% of atoms held. In rev-vdW-DF2's tests of this slab with Cl, CO and an adatom, a finer k-mesh than the energies' moved an energy of adsorption by up to 0.02 eV (1.0%), a wider cell (where the site was the same) by 0.05 eV (2.3%), and more held layers by 0.06 eV (2.9%), where the percentages are of those energies' mean size.", "method": "Plane-wave PAW DFT in our DFT code. rev-vdW-DF2 made the structures and vibrations, from starts that learned potentials proposed, and r²SCAN+rVV10, optB88-vdW and RPBE are single points on those structures. optB88-vdW is close kin to rev-vdW-DF2, so their agreement shows little. RPBE has no dispersion, so it binds large fragments too weakly, to the slab and to each other. A star marks what is adsorbed. Energies are electronic, with no zero-point energy unless they say so. PET-MAD ran with D3 dispersion. The slab is Ir96, with its lowest 64 atoms held, in a cell of 1.03 nm² by 27.5 Å, with a dipole correction. Its k-mesh is 2×2 shifted for structures and 3×3 shifted for energies, which are extrapolated from a Gaussian smearing of 0.2 eV. Each energy had a search for lower electronic states. rev-vdW-DF2's also tested for a magnet, and the other methods have spin only where it found one. In a bond or a structure the slab's atoms are marked (s) and the layer's (l), and z is from the slab's highest atom under the layer alone. Atoms count as bonded within 1.22 times the sum of their covalent radii plus 0.1 Å, and hollows of different stacking aren't told apart. Wavenumbers are with the slab held still, so by the reduced mass the stretch of a bond to one of its atoms is too low, by up to about half where that atom is much the lighter. The layer is held still too, so the stretch of a heavy atom's bond to one of its light atoms can be several times too low. The layer's copies are spectators, and whatever the equation names is added to them. Every structure has that same count, which stay whole on the slab but are arranged anew, and its energy is taken against the layer alone, as its own search arranged it, which needn't be the lowest way. What is added can squeeze the spectators into the rest of a small cell, which can cost more than on a wide face at this coverage. Only a metal atom that is added, bare or in a complex, may bond to spectators, and not if one of its ligands is their like. Any other bond to one counts as another species, and so as another step. Whether such a layer would form, or last at a process's temperature, isn't tested here. Each reactant and product is at its lowest found, in a cell of its own with the whole layer.", "the_layer_alone_in_rev-vdW-DF2": {"copies_by_their_bonds": {"C to 1 Ir (×3)": 3}}, "search": "The learned potential PET-MAD began 18 scans and 40 guesses with the bonds half made, tried tops in 64 further arrangements of the spectators, and refined the lowest. DFT tried 3 of its lowest paths, and a lower one may exist. Moves between sites, of the spectators too, are taken to be faster than the step.", "known_errors": ["Against 15 barriers of small molecules on Ru, Rh, Ir and NiAl, derived from measurements (three are those of functionals that match molecular beams, one of them RPBE), the mean absolute error was 0.41 eV (46% of the mean size) in rev-vdW-DF2, 0.50 (55%) in r²SCAN+rVV10, 0.35 (39%) in optB88-vdW and 0.16 (18%) in RPBE. On average rev-vdW-DF2 put the 7 from the gas 0.56 eV (77%) too low, the 5 splittings on the surface 0.29 eV (31%) too low and the 3 recombinations 0.28 eV (22%) too high. In rev-vdW-DF2, 29 differences between them of over 0.2 eV (0.87 on average) were 58% off, and 86% had the right sign. So rev-vdW-DF2 missed our pass mark (0.2 eV and 25%, with differences under 50% off and 85% right in sign). RPBE met it. Trends between faces are barely tested. No measured case had a halogen, a precursor or a large ligand, or was on Mo or a silicide.", "That check is of clean faces. Among spectators only two values were checked, water's binding among O on Ru and CO's barrier to burning among O on Rh (with 0.44 of a layer, against the measured 0.5), and the mean absolute error was 0.18 eV (20% of the mean size) in rev-vdW-DF2, 0.33 (37%) in r²SCAN+rVV10, 0.18 (21%) in optB88-vdW and 0.27 (30%) in RPBE. These are too few for a pass.", "A lower arrangement may exist. A fragment that is no step's reactant has seldom had such a start.", "Of 161 random states and tops on covered faces, a search twice as long from another seed found one lower by over 0.1 eV for 29 (18%), by 1.12 eV at most, and only a higher one for 25. It found one for 1 of the 2 that had none.", "In 14 random cases with no spin in the narrower cells, VASP's r²SCAN+rVV10 gave the saddles' heights over their two ends within 0.008 eV of this program's on average (1.0% of their mean size), and 0.04 eV at worst."], "outcome": "The top is a saddle that was converged on DFT's forces, with a negative curvature along its mode. DFT relaxations from its two sides gave the structures before and after it. Those could stop at 0.05 eV/Å, so either may be a shelf and no true minimum.", "top_above_the_reactants_eV": {"covered": {"rev-vdW-DF2": 0.54, "r²SCAN+rVV10": 0.48, "optB88-vdW": 0.6, "RPBE": 0.97, "range": "0.49 eV, 76% of their mean size (0.12 eV without RPBE)"}, "clean": {"rev-vdW-DF2": 0.7, "r²SCAN+rVV10": 0.77, "optB88-vdW": 0.73, "RPBE": 0.81}}, "top_above_the_free_molecule_eV": {"covered": {"rev-vdW-DF2": 0.03, "r²SCAN+rVV10": -0.12, "optB88-vdW": 0.03, "RPBE": 1.09, "range": "1.21 eV, 381% of their mean size (0.15 eV without RPBE)", "signs": "differ, but only by RPBE's"}, "clean": {"rev-vdW-DF2": 0.0, "r²SCAN+rVV10": -0.13, "optB88-vdW": 0.01, "RPBE": 0.77}}, "top_above_the_products_eV": {"covered": {"rev-vdW-DF2": 0.64, "r²SCAN+rVV10": 0.73, "optB88-vdW": 0.61, "RPBE": 0.41, "range": "0.32 eV, 54% of their mean size (0.12 eV without RPBE)"}, "clean": {"rev-vdW-DF2": 0.55, "r²SCAN+rVV10": 0.67, "optB88-vdW": 0.56, "RPBE": 0.44}}, "reaction_energy_eV": {"covered": {"rev-vdW-DF2": -0.1, "r²SCAN+rVV10": -0.25, "optB88-vdW": -0.01, "RPBE": 0.56, "range": "0.81 eV, 352% of their mean size (0.24 eV without RPBE)", "signs": "differ, but only by RPBE's"}, "clean": {"rev-vdW-DF2": 0.16, "r²SCAN+rVV10": 0.09, "optB88-vdW": 0.17, "RPBE": 0.36}}, "rise_of_the_top_from_the_clean_face_eV": {"rev-vdW-DF2": 0.04, "r²SCAN+rVV10": 0.01, "optB88-vdW": 0.02, "RPBE": 0.32, "range": "0.31 eV, of values near zero (0.03 eV without RPBE)", "signs": "too near zero to tell"}, "rates": {"about": "By transition-state theory, at kT/h over the highest in free energy of the top and the two sides, with no tunnelling, diffusion or count of equivalent paths. Where two fragments meet, a constant is per site, and is to be multiplied by both coverages. The adsorbate's atoms vibrate harmonically on a rigid slab, with imaginary modes and those under 50 cm⁻¹ raised to that, which understates the entropy of what is loosely bound. They leave out the layer's own vibrations and the entropy of its arrangements.", "°C": [200, 300, 400], "forward": {"rev-vdW-DF2_zero_point_change_to_the_top_eV": -0.18, "rev-vdW-DF2_prefactor_over_the_top_at_300_°C_per_s": "3.2e+11", "log10_rate_constant_per_s": {"rev-vdW-DF2": [7.6, 8.3, 8.8], "r²SCAN+rVV10": [8.2, 8.8, 9.2], "optB88-vdW": [7.1, 7.8, 8.4], "RPBE": [3.0, 4.5, 5.6], "range": [5.2, 4.3, 3.6], "range_without_RPBE": [1.1, 1.0, 0.8]}}, "backward": {"rev-vdW-DF2_zero_point_change_to_the_top_eV": -0.06, "rev-vdW-DF2_prefactor_over_the_top_at_300_°C_per_s": "8.3e+12", "log10_rate_constant_per_s": {"rev-vdW-DF2": [6.7, 7.9, 8.6], "r²SCAN+rVV10": [5.8, 7.1, 8.0], "optB88-vdW": [7.1, 8.2, 8.9], "RPBE": [9.2, 9.9, 10.4], "range": [3.4, 2.8, 2.4], "range_without_RPBE": [1.3, 1.1, 0.9]}}, "from_the_gas": {"about": "Of an ideal gas that is trapped at every collision, and then either leaves or takes this step, on 15 sites a nm². It assumes a free way to where the path begins, which may be a ready hole in the layer, so the real chance may be orders of magnitude lower.", "collisions_per_site_and_s_at_10_Pa": [14000.0, 13000.0, 12000.0], "log10_chance_per_collision_if_the_way_in_is_free": {"rev-vdW-DF2": [-3.0, -3.1, -3.1], "r²SCAN+rVV10": [-1.4, -1.8, -2.0], "optB88-vdW": [-2.9, -3.0, -3.1], "RPBE": [-14.2, -12.3, -11.0], "range": [12.8, 10.5, 9.0], "range_without_RPBE": [1.6, 1.3, 1.1]}}}, "in_rev-vdW-DF2": {"apart": {"CH3OH*": "no bond to the slab", "CH3O*": "O to 1 Ir", "H*": "H to 1 Ir"}, "along_the_path": {"before": {"eV_against_the_top_on_the_structures_mesh": -0.53, "parting_O5–H6_Å": 0.99, "bonded": "no bond to the slab"}, "top": {"eV_against_the_top_on_the_structures_mesh": 0.0, "parting_O5–H6_Å": 1.42, "bonded": "O to 1 Ir; H to 1 Ir"}, "after": {"eV_against_the_top_on_the_structures_mesh": -0.49, "parting_O5–H6_Å": 2.74, "bonded": "O to 1 Ir; H to 1 Ir"}}, "at_the_top": {"bonds_to_the_slab_Å": {"O5–Ir(s)": [2.14], "H6–Ir(s)": [1.77]}, "own_bonds_Å": {"C1–H2": 1.1, "C1–H3": 1.1, "C1–H4": 1.11, "C1–O5": 1.41}, "bader_charge_e": -0.24, "bader_charges_e": {"C1": 0.5, "H2": -0.0, "H3": 0.01, "H4": -0.01, "O5": -0.95, "H6": 0.21}, "work_function_eV": {"the_layer_alone": 4.14, "with_it": 4.13}, "wavenumbers_cm-1": "967i 85 126 204 243 269 369 732 996 1097 1118 1128 1382 1400 1410 2778 2909 2951", "to_the_nearest_spectators_Å": ["H4–H(l) 2.31", "H4–H(l) 2.38", "H2–H(l) 2.68"], "structure_Å": "C1 0.00 0.00 2.72; H2 0.77 0.79 2.78; H3 -0.38 -0.22 3.74; H4 0.49 -0.91 2.31; O5 -1.08 0.41 1.91; H6 -1.70 -0.72 1.30; Ir(s) -0.70 0.77 -0.16; Ir(s) -2.09 -1.57 -0.19; H(l) 2.72 -1.48 2.46; H(l) 1.42 -3.09 2.54; H(l) 2.31 2.94 2.33"}}, "notes": ["CH3OH* is bound differently on the clean face (O to 1 Ir), so the two faces' values are of unlike states.", "In RPBE the reactant lies above the free molecule at this structure, so barriers and rates from that state mean little there."], "doubts": ["The barrier to getting through the layer from the gas has no estimate here, and may be what limits this step."], "run_times": ["a search for a fragment's layers with the learned potential PET-MAD (152 atoms): 3,305 s on 16 vCPUs (AMD EPYC).", "anneals by molecular dynamics, and relaxations with a learned potential, and not DFT (120 atoms): 92 s on one shared H100.", "relaxations with a learned potential, and not DFT (120 atoms): 2 s on one shared H100.", "rev-vdW-DF2 relaxation of a slab in our DFT code, 5 runs (120 atoms): 81 to 184 s each on 16 vCPUs (AMD EPYC).", "rev-vdW-DF2 single point on a slab in our DFT code, with a search for lower electronic states, 4 runs (120 to 126 atoms): 62 to 551 s each on 16 vCPUs (AMD EPYC).", "a search for a fragment's poses with the learned potential PET-MAD (102 atoms): 256 s on 16 vCPUs (AMD EPYC).", "a search for a step's saddles with the learned potential PET-MAD, 2 runs (102 to 126 atoms): 408 to 873 s each on 16 vCPUs (AMD EPYC).", "a search for a fragment's poses among spectators with the learned potential PET-MAD (126 atoms): 767 s on 16 vCPUs (Intel Xeon).", "rev-vdW-DF2 search for a saddle and its ends in our DFT code, with the learned potential PET-MAD choosing the steps (126 atoms): 1,004 s on 16 vCPUs (AMD EPYC).", "r²SCAN+rVV10 single point on a slab in our DFT code, with a search for lower electronic states, 2 runs (120 to 126 atoms): 332 to 549 s each on 16 vCPUs (AMD EPYC, Intel Xeon).", "optB88-vdW single point on a slab in our DFT code, with a search for lower electronic states, 2 runs (120 to 126 atoms): 81 to 143 s each on 16 vCPUs (AMD EPYC).", "RPBE single point on a slab in our DFT code, with a search for lower electronic states, 2 runs (120 to 126 atoms): 64 to 95 s each on 16 vCPUs (AMD EPYC).", "rev-vdW-DF2 force constants of an adsorbate by finite differences in our DFT code (126 atoms): 871 s on 16 vCPUs (Intel Xeon)."]}